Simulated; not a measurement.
{"formula": "Ba3Zn4In2", "space_group": "C2/m", "property": "plasma frequency and Fermi velocity", "method": {"name": "r²SCAN", "program": "The DFT code and BoltzTraP2 26.3.1", "known_error": "In our tests on 28 metals, its plasma frequencies missed the measured ones by 13% in the median and were mostly too high, most of all in the magnets Fe and FeSn, at 1.7 and 2.6 times the measured."}, "notes": ["BoltzTraP2 interpolated the bands from 573 irreducible k-points. The sums over the Fermi surface are at 300 K, without spin–orbit coupling. The plasma frequency is Drude's, unscreened. All electrons are taken to have one mean free path λ, which isn't calculated. Correlations that make electrons heavier are left out."], "values": {"plasma_frequency_eV": 2.51, "rms_fermi_velocity_1e5_m_per_s": 3.12, "resistivity_times_mean_free_path_1e-16_ohm_m2": 27.2, "lowest_plasma_frequency_eV": 1.75, "highest_plasma_frequency_eV": 3.1, "resistivity_times_mean_free_path_along_best_axis_1e-16_ohm_m2": 18.9, "resistivity_times_mean_free_path_along_worst_axis_1e-16_ohm_m2": 49.9}, "structure": {"cell": {"a": 12.729, "b": 4.769, "c": 9.447, "beta": 110.75}, "sites": [["Ba", "2a", 0, 0, 0], ["Ba", "4i", 0.3782, 0, 0.3157], ["Zn", "4i", 0.1178, 0, 0.4225], ["Zn", "4i", 0.2681, 0, 0.9418], ["In", "4i", 0.3316, 0, 0.6827]], "relaxed_in": "r²SCAN", "starting_structure": "a calculated one from the Alexandria database"}, "ground_state": {"method": "r²SCAN", "program": "dft", "energy_above_hull_meV_per_atom": 72, "magnetic_order": "none"}, "notes_on_the_results": {"notes": ["The plasma frequency is 3.10 eV along b, 2.50 at 15° from [10−1] and 1.75 at 3° from [101], with a root mean square of 2.51. On their own k-mesh, these sums have 0.74 states per eV and atom at the Fermi level.", "The resistivity times λ is 18.9 × 10⁻¹⁶ Ω m² along b, 26.8 at 15° from [10−1] and 49.9 at 3° from [101], with a harmonic mean of 27.2."]}, "run_times": {"this_property": ["r²SCAN single point with band energies, 5 runs (9 atoms, 192 k-points): from 10 s (bands at 86 k-points) to 22 s (bands at 573 k-points) on 16 vCPUs (AMD EPYC), summing to 78 s.", "BoltzTraP2, band interpolation and Boltzmann transport, 3 runs (9 atoms, 7 bands): from 3 s (86 irreducible k-points) to 3 s (573 irreducible k-points) on 4 vCPUs (AMD EPYC), summing to 9 s.", "Together these used 21 vCPU-minutes."]}}